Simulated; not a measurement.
{"formula": "Sr2CaMoO6", "space_group": "C2/m", "property": "orbital make-up of the electronic states", "method": {"name": "r²SCAN, with Löwdin's projections of the states", "program": "our DFT code", "known_error": "In our tests on 61 crystals, our DFT code and VASP agreed within 0.05 eV on a centre and 1 point on a share nine times in ten, but another choice of orbitals often changes a share by 10 to 60% of itself, and typically moves a centre by 0.1 eV, or by 0.3 for an early metal's d and 0.7 for a metal's p."}, "notes": ["Our DFT code projects the states on free atoms' orbitals, made orthogonal by Löwdin's method, and our own script averages over energy, so counts and shares are approximate.", "A shell's centre is the mean energy of the middle 80% of its filled states, over all its element's atoms, and its marks are the means around their 10% and 90% points. Its count includes its share of the bonds, so a formally empty shell has one too.", "What a shell has below the lowest energy that is counted, as in the 2s bands of N, O and F, is left out, so its count can be short.", "Energies are from the valence-band top, and states are counted down to −12 eV. A shell may have gaps between its marks, so its centre is a mean and needn't be a level. Weight in a distant band can pull a mark far out, and the centre too.", "The shares of the highest filled and the lowest empty state are means over any states that are degenerate with them. Those within 0.3 eV can differ, since a flatter band nearby can outweigh that state.", "The rest of the states lies in shells that aren't named, such as most elements' outer s, or in no orbital, as between the atoms. Most metals' empty p shells aren't projected on, so their neighbours' counts and shares take in part of that weight.", "The empty d shells of Sr and Ca are projected on for the shares, and not for the counts.", "The d shells of Sr and Ca are wide enough to take in part of the neighbours' states, so their weight in the filled states can be too high.", "The remaining notes are on the crystal's structure and ground state.", "The gap in r²SCAN is typically 20 to 30% too narrow, by our tests."], "structure": {"cell": {"a": 9.947, "b": 5.778, "c": 5.852, "beta": 124.75}, "sites": [["Sr", "4i", 0.2472, 0, 0.734], ["Ca", "2a", 0, 0, 0], ["Mo", "2d", 0, 0.5, 0.5], ["O", "4i", 0.2755, 0, 0.1862], ["O", "8j", 0.0505, 0.2669, 0.3255]], "relaxed_in": "r²SCAN", "starting_structure": "a calculated one from the Open Quantum Materials Database"}, "values": {"filled_shells": {"Mo 4d": {"electrons_per_atom": 3.3, "centre_eV": -3.91, "lower_mark_eV": -4.3, "upper_mark_eV": -3.5}, "O 2p": {"electrons_per_atom": 5.1, "centre_eV": -1.7, "lower_mark_eV": -4.0, "upper_mark_eV": -0.3}}, "shares_within_0.3_eV_of_the_valence_band_top_percent": {"O 2p": 95, "Sr 4d": 2, "Ca 3d": 1, "the rest": 2}, "shares_within_0.3_eV_of_the_conduction_band_bottom_percent": {"Mo 4d": 62, "O 2p": 21, "Ca 3d": 7, "Sr 4d": 6, "the rest": 4}, "shares_of_the_highest_filled_state_percent": {"O 2p": 96, "Sr 4d": 2, "the rest": 2}, "shares_of_the_lowest_empty_state_percent": {"Mo 4d": 65, "O 2p": 14, "Ca 3d": 9, "Sr 4d": 8, "the rest": 5}}, "ground_state": {"method": "r²SCAN", "program": "our DFT code", "energy_above_hull_meV_per_atom": 10, "magnetic_order": "none"}, "notes_on_the_results": {"notes": ["The remaining notes are on the crystal's structure and ground state.", "The crystal's relaxation began in space group P-1 with 10 atoms in the primitive cell, and ended within 0.03 Å of the higher symmetry of space group C2/m.", "The crystal lies 10 meV per atom above another structure of this formula, a measured one (COD 1536764) in space group P2_1/c."]}, "run_times": {"this_property": ["Our DFT code, r²SCAN single point with density of states, 2 runs (10 atoms, 180 k-points, 2,016-point k-mesh for the density of states): 45 to 63 s each on 16 vCPUs (Intel Xeon).", "Of these, the runs added for the analysis of the shells (methods run: r²SCAN) used 17 vCPU-minutes.", "Of these, the runs added for the analysis of the band edges (methods run: r²SCAN) used 12 vCPU-minutes.", "A calculation may also rest on runs that weren't added for it."]}}